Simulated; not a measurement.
{"formula": "CdSe", "space_group": "F-43m", "property": "relaxed structure and ground state", "method": {"name": "RPBE", "program": "dft", "in_general": "The crystal is relaxed with density functional theory in a plane-wave PAW code, using RPBE, a GGA functional, with spin. DFT starts from a learned potential's guess (PET-MAD or PET-OMat) where that lies near the starting structure, and from the starting structure too where the guess goes far. A few collinear magnetic orders are tried wherever a moment survives, and the relaxation keeps the starting symmetry unless such an order lowers it. All this is at 0 K, for perfectly ordered crystals, without zero-point energy, spin–orbit coupling, a Hubbard U or long-range dispersion forces."}, "structure": {"cell": {"a": 6.285}, "sites": [["Cd", "4a", 0, 0, 0], ["Se", "4c", 0.25, 0.25, 0.25]], "relaxed_in": "RPBE", "starting_structure": "a calculated one from the Materials Project", "before_relaxation": {"space_group": "F-43m", "cell": {"a": 6.141}, "sites": [["Cd", "4a", 0, 0, 0], ["Se", "4c", 0.25, 0.25, 0.25]]}}, "values": {"volume_Å3_per_atom": 31.03, "density_g_per_cm3": 5.12, "formation_energy_eV_per_atom": -0.63, "band_gap_eV": 0.58, "least_direct_gap_eV": 0.58, "magnetic_order": "none"}, "notes_on_the_results": {"notes": ["Relaxed CdSe: space group F-43m, 2 atoms in the primitive cell, 31.03 Å³ per atom, 5.12 g/cm³", "Neighbours: Cd has 4 Se at 2.72 Å [CdSe₄ tetrahedron]. Se has 4 Cd at 2.72 Å.", "Formation energy: −0.630 eV per atom, from hcp Cd (space group P6_3/mmc) and trigonal Se (space group P3_121).", "Magnetism: no moments survive from a start with parallel spins.", "Band gap (RPBE): 0.58 eV, direct, at Γ."]}, "run_times": {"this_calculation": ["RPBE single point, 3 runs (2 atoms): from 4 s (12×12×12 k-mesh) to 5 s (9×9×9 k-mesh) on 4 vCPUs (AMD EPYC), summing to 14 s.", "RPBE relaxation (2 atoms, 7×7×7 k-mesh, 5 steps): 5 s on 4 vCPUs (AMD EPYC).", "RPBE single point with band energies, 2 runs (2 atoms, 7×7×7 k-mesh): 3 s (bands at 2 k-points) and 4 s (bands at 72 k-points) on 4 vCPUs (AMD EPYC).", "Together these used 1.7 vCPU-minutes."]}}